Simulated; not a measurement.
{"film": "amorphous In–Ga–Zn oxide (In:Ga:Zn = 1:3:6)", "defect": "none", "method": "Plane-wave PAW DFT in VASP 6.6.1, with the potentials In_d, Ga_d_GW, Zn, O and H, at 450 eV, in a periodic amorphous cell of about 72 metal atoms, made self-consistent at the one k-point (¼, ¼, ¼). Each run begins with a rough one in PBEsol, which in a charged cell gives a BRMIX warning, as it starts from neutral atoms. Every run is a single point at a structure that r²SCAN relaxed in our DFT code, in a cell that a learned potential had quenched. The O K edge is the absorption of X-rays by one O's 1s electron, in the dipole approximation, as the mean of three polarisations. The cell is made self-consistent, without spin, with a whole 1s electron or half of one taken from that O and from the cell, in the meta-GGA r²SCAN or LAK. With that density held, the empty levels are found at four special k-points. A line's energy is its level, plus the cost in total energy of the whole hole in the same functional, plus one constant for each method, which puts crystalline ZnO's highest peak at 537.6 eV, the median of seven published spectra, which span 1.1 eV. Lines are Gaussians, 1 eV wide at half height, and there are no vibrations or excitations of a second electron. Everything is for 528 to 548 eV. The edge is where the cross-section first reaches 0.25 Mb, the mean energy is weighted by it, and a peak is a maximum that stands out by 3% of the highest. An initial-state shift is the depth of r²SCAN's 1s level with no hole, less the mean in the perfect cell. The O were drawn at random. In, Ga and Zn count as bonded to O within 2.65, 2.35 and 2.5 Å, and to H within 2.45, 2.2 and 2.25, and H to O within 1.3.", "film's_making": "The film is modelled by 8 cubic, periodic and stoichiometric cells of 154 atoms, with no surface and no hydrogen of their own. A learned potential cooled each from a melt, at 10 K/ps from 1,900 to 700 K, at no pressure. r²SCAN relaxed the cells to zero pressure, though a cube keeps a shear stress of about 1 GPa, and aged them: it put a vacancy (neutral, and +2) or a proton at each O, or a hydride beside each metal atom, relaxed, undid that and relaxed again, and kept any form that was over 0.04 eV lower with no O–O or metal–metal bond. A wider search can still find lower ones. A sputtered or ALD film isn't made so, and its structure may differ.", "known_errors": "At three sites in r²SCAN with a whole hole, a 3×3×3 mesh in place of the four k-points changed the cross-section by 1% on average, and moved the edge and peaks by at most 0.1 eV, though a faint peak can come or go. No larger cell was tried, and no second code has repeated a spectrum.", "lab_check": "Six measured peaks of crystalline β-Ga₂O₃, In₂O₃ and Mg(OH)₂ were compared with our nearest ones. On the scale that we had fixed beforehand, from the highest peaks of ZnO and MgO, r²SCAN's with a whole hole were 1.0 eV off on average, or 30% of the peaks' spacing, which misses our bar of 15%. That matched different peaks of MgO, so after seeing the spectra we set the scale here on ZnO alone. On it the miss is 0.5 eV (15%) with a whole hole in either functional, which is no fresh test. Half a hole does as well on the oxides, but gives no separate first peak in the hydroxide. The heights weren't checked, and we found no measured spectrum of a film like these or of a defect.", "series": "O K edges: perfect cells of amorphous In–Ga–Zn oxide (In:Ga:Zn = 1:3:6)", "cell": {"name": "cell 4", "atoms": "In7 Ga21 Zn42 O84", "side_Å": 12.47, "film's_density_g/cm³": 5.44}, "atoms": [{"O": "atom 115", "neighbours_(and_how_many_O_each_metal_has)": "Ga at 1.82 Å (4 O), Zn at 1.97 Å (5 O), In at 2.03 Å (6 O)", "initial-state_shift_in_r²SCAN_eV": -0.3, "cross-section_in_Mb_at_every_0.5_eV_from_528_eV": {"r²SCAN, whole hole": "0.00 0.00 0.00 0.00 0.00 0.02 0.06 0.14 0.28 0.48 0.60 0.71 0.78 0.74 0.70 0.74 0.86 0.93 0.94 0.92 0.85 0.83 0.81 0.69 0.55 0.44 0.41 0.38 0.31 0.27 0.27 0.31 0.36 0.35 0.34 0.34 0.39 0.42 0.41 0.40 0.41"}, "peaks_in_eV_(and_Mb)": {"r²SCAN, whole hole": "534.0 (0.78), 537.2 (0.94), 544.2 (0.36)", "r²SCAN, half a hole": "534.4 (0.71), 537.0 (1.18), 543.8 (0.42)", "LAK, whole hole": "534.0 (0.76), 536.4 (0.93)"}, "edge_eV": {"r²SCAN, whole hole": 531.92, "r²SCAN, half a hole": 531.73, "LAK, whole hole": 531.89}, "mean_energy_eV": {"r²SCAN, whole hole": 538.66, "r²SCAN, half a hole": 538.94, "LAK, whole hole": 538.62}}, {"O": "atom 101", "neighbours_(and_how_many_O_each_metal_has)": "Ga at 1.85 Å (4 O), Zn at 1.90 Å (4 O), Ga at 1.90 Å (4 O)", "initial-state_shift_in_r²SCAN_eV": 0.36, "cross-section_in_Mb_at_every_0.5_eV_from_528_eV": {"r²SCAN, whole hole": "0.00 0.00 0.00 0.00 0.00 0.00 0.01 0.03 0.09 0.20 0.42 0.75 0.99 0.94 0.85 0.91 1.06 1.09 1.00 0.91 0.80 0.80 0.79 0.73 0.60 0.46 0.37 0.35 0.36 0.36 0.35 0.35 0.37 0.39 0.37 0.35 0.36 0.37 0.38 0.41 0.41"}, "peaks_in_eV_(and_Mb)": {"r²SCAN, whole hole": "534.1 (1.00), 536.3 (1.11)", "r²SCAN, half a hole": "536.8 (1.20)", "LAK, whole hole": "534.1 (0.91), 536.2 (1.08), 538.8 (0.78)"}, "edge_eV": {"r²SCAN, whole hole": 532.64, "r²SCAN, half a hole": 532.63, "LAK, whole hole": 532.59}, "mean_energy_eV": {"r²SCAN, whole hole": 538.78, "r²SCAN, half a hole": 539.18, "LAK, whole hole": 538.78}}, {"O": "atom 122", "neighbours_(and_how_many_O_each_metal_has)": "Ga at 1.90 Å (5 O), Zn at 1.91 Å (4 O), Zn at 2.01 Å (5 O), Zn at 2.22 Å (4 O)", "initial-state_shift_in_r²SCAN_eV": 0.15, "cross-section_in_Mb_at_every_0.5_eV_from_528_eV": {"r²SCAN, whole hole": "0.00 0.00 0.00 0.00 0.00 0.00 0.01 0.04 0.16 0.43 0.72 0.97 1.14 1.17 1.06 0.84 0.63 0.50 0.45 0.48 0.58 0.66 0.64 0.64 0.62 0.64 0.71 0.72 0.66 0.62 0.56 0.45 0.39 0.39 0.37 0.33 0.31 0.31 0.31 0.33 0.34"}, "peaks_in_eV_(and_Mb)": {"r²SCAN, whole hole": "534.3 (1.18), 538.6 (0.66), 541.3 (0.73)", "r²SCAN, half a hole": "534.7 (1.33), 539.0 (0.77), 541.1 (0.89)", "LAK, whole hole": "534.2 (1.10), 538.4 (0.62), 541.2 (0.69)"}, "edge_eV": {"r²SCAN, whole hole": 532.19, "r²SCAN, half a hole": 532.02, "LAK, whole hole": 532.03}, "mean_energy_eV": {"r²SCAN, whole hole": 538.77, "r²SCAN, half a hole": 539.05, "LAK, whole hole": 538.7}}, {"O": "atom 82", "neighbours_(and_how_many_O_each_metal_has)": "Zn at 1.91 Å (4 O), Zn at 1.96 Å (4 O), Zn at 1.97 Å (4 O), Zn at 2.09 Å (5 O)", "initial-state_shift_in_r²SCAN_eV": -0.03, "cross-section_in_Mb_at_every_0.5_eV_from_528_eV": {"r²SCAN, whole hole": "0.00 0.00 0.00 0.00 0.00 0.01 0.03 0.08 0.19 0.34 0.48 0.67 0.83 0.92 1.00 1.07 1.13 1.11 0.96 0.85 0.75 0.66 0.56 0.50 0.48 0.48 0.50 0.52 0.49 0.43 0.41 0.41 0.37 0.32 0.29 0.26 0.25 0.27 0.30 0.32 0.36"}, "peaks_in_eV_(and_Mb)": {"r²SCAN, whole hole": "536.2 (1.14), 541.5 (0.52)", "r²SCAN, half a hole": "536.3 (1.29), 541.2 (0.68)", "LAK, whole hole": "536.1 (1.11), 541.4 (0.49)"}, "edge_eV": {"r²SCAN, whole hole": 532.19, "r²SCAN, half a hole": 532.03, "LAK, whole hole": 532.09}, "mean_energy_eV": {"r²SCAN, whole hole": 538.48, "r²SCAN, half a hole": 538.79, "LAK, whole hole": 538.41}}, {"O": "atom 77", "neighbours_(and_how_many_O_each_metal_has)": "Ga at 1.84 Å (4 O), Ga at 1.87 Å (5 O), Zn at 1.92 Å (4 O)", "initial-state_shift_in_r²SCAN_eV": 0.1, "cross-section_in_Mb_at_every_0.5_eV_from_528_eV": {"r²SCAN, whole hole": "0.00 0.00 0.00 0.00 0.00 0.00 0.01 0.02 0.07 0.17 0.36 0.56 0.72 0.86 0.95 1.01 1.02 1.01 1.11 1.17 1.08 1.00 0.93 0.77 0.53 0.36 0.31 0.32 0.35 0.36 0.36 0.33 0.29 0.30 0.31 0.30 0.30 0.32 0.35 0.36 0.35"}, "peaks_in_eV_(and_Mb)": {"r²SCAN, whole hole": "537.4 (1.17), 542.4 (0.36)", "r²SCAN, half a hole": "537.8 (1.46)", "LAK, whole hole": "537.3 (1.13), 542.1 (0.36)"}, "edge_eV": {"r²SCAN, whole hole": 532.73, "r²SCAN, half a hole": 532.68, "LAK, whole hole": 532.65}, "mean_energy_eV": {"r²SCAN, whole hole": 538.69, "r²SCAN, half a hole": 539.15, "LAK, whole hole": 538.62}}, {"O": "atom 120", "neighbours_(and_how_many_O_each_metal_has)": "Ga at 1.85 Å (4 O), Zn at 1.93 Å (4 O), Zn at 1.99 Å (4 O), Zn at 2.13 Å (4 O)", "initial-state_shift_in_r²SCAN_eV": 0.23, "cross-section_in_Mb_at_every_0.5_eV_from_528_eV": {"r²SCAN, whole hole": "0.00 0.00 0.00 0.00 0.00 0.00 0.00 0.02 0.07 0.16 0.29 0.42 0.60 0.94 1.33 1.39 1.16 0.99 1.02 1.04 1.03 1.03 0.84 0.60 0.48 0.42 0.41 0.41 0.40 0.37 0.35 0.34 0.33 0.32 0.30 0.29 0.30 0.30 0.29 0.27 0.26"}, "peaks_in_eV_(and_Mb)": {"r²SCAN, whole hole": "535.3 (1.41), 537.3 (1.05)", "r²SCAN, half a hole": "535.4 (1.14), 538.3 (1.45)", "LAK, whole hole": "535.2 (1.39), 537.3 (1.02)"}, "edge_eV": {"r²SCAN, whole hole": 532.86, "r²SCAN, half a hole": 532.94, "LAK, whole hole": 532.79}, "mean_energy_eV": {"r²SCAN, whole hole": 538.56, "r²SCAN, half a hole": 538.97, "LAK, whole hole": 538.5}}, {"O": "atom 127", "neighbours_(and_how_many_O_each_metal_has)": "Ga at 1.81 Å (4 O), Zn at 2.03 Å (5 O), Zn at 2.03 Å (5 O), In at 2.49 Å (6 O)", "initial-state_shift_in_r²SCAN_eV": -0.15, "cross-section_in_Mb_at_every_0.5_eV_from_528_eV": {"r²SCAN, whole hole": "0.00 0.00 0.00 0.00 0.00 0.01 0.03 0.09 0.21 0.40 0.66 0.94 1.08 1.03 0.89 0.80 0.68 0.56 0.58 0.68 0.72 0.69 0.74 0.80 0.81 0.76 0.66 0.62 0.57 0.51 0.45 0.37 0.31 0.27 0.25 0.24 0.23 0.27 0.31 0.32 0.33"}, "peaks_in_eV_(and_Mb)": {"r²SCAN, whole hole": "534.1 (1.09), 539.9 (0.82)", "r²SCAN, half a hole": "534.2 (1.09), 537.6 (0.83), 540.2 (0.99)", "LAK, whole hole": "533.9 (1.06), 539.7 (0.78)"}, "edge_eV": {"r²SCAN, whole hole": 532.13, "r²SCAN, half a hole": 532.11, "LAK, whole hole": 532.08}, "mean_energy_eV": {"r²SCAN, whole hole": 538.54, "r²SCAN, half a hole": 538.87, "LAK, whole hole": 538.51}}, {"O": "atom 123", "neighbours_(and_how_many_O_each_metal_has)": "Zn at 1.89 Å (4 O), Zn at 1.96 Å (4 O), In at 2.05 Å (6 O)", "initial-state_shift_in_r²SCAN_eV": -0.44, "cross-section_in_Mb_at_every_0.5_eV_from_528_eV": {"r²SCAN, whole hole": "0.00 0.00 0.00 0.00 0.01 0.05 0.13 0.26 0.47 0.74 0.93 0.87 0.72 0.63 0.62 0.68 0.75 0.81 0.85 0.88 0.82 0.69 0.59 0.54 0.48 0.41 0.39 0.41 0.43 0.41 0.33 0.26 0.24 0.26 0.28 0.30 0.32 0.34 0.34 0.34 0.38"}, "peaks_in_eV_(and_Mb)": {"r²SCAN, whole hole": "533.1 (0.94), 537.5 (0.88), 542.1 (0.43)", "r²SCAN, half a hole": "533.0 (0.85), 537.6 (1.12)", "LAK, whole hole": "532.9 (0.97), 537.4 (0.86)"}, "edge_eV": {"r²SCAN, whole hole": 531.46, "r²SCAN, half a hole": 531.31, "LAK, whole hole": 531.38}, "mean_energy_eV": {"r²SCAN, whole hole": 538.15, "r²SCAN, half a hole": 538.37, "LAK, whole hole": 538.06}}], "mean_spectrum_of_those_atoms": {"cross-section_in_Mb_at_every_0.5_eV_from_528_eV": {"r²SCAN, whole hole": "0.00 0.00 0.00 0.00 0.00 0.01 0.03 0.09 0.19 0.36 0.56 0.74 0.86 0.90 0.92 0.93 0.91 0.87 0.86 0.87 0.83 0.79 0.74 0.66 0.57 0.50 0.47 0.47 0.45 0.42 0.38 0.35 0.33 0.33 0.31 0.30 0.31 0.32 0.33 0.34 0.35", "r²SCAN, half a hole": "0.00 0.00 0.00 0.00 0.01 0.03 0.06 0.13 0.23 0.36 0.49 0.62 0.76 0.85 0.88 0.90 0.93 0.97 1.04 1.07 1.07 1.03 0.98 0.87 0.74 0.66 0.65 0.63 0.58 0.54 0.49 0.45 0.42 0.39 0.36 0.36 0.37 0.38 0.38 0.39 0.40", "LAK, whole hole": "0.00 0.00 0.00 0.00 0.00 0.01 0.04 0.10 0.22 0.40 0.59 0.74 0.83 0.86 0.90 0.91 0.89 0.85 0.84 0.83 0.79 0.75 0.70 0.63 0.54 0.47 0.45 0.45 0.43 0.40 0.37 0.34 0.32 0.31 0.31 0.30 0.31 0.32 0.33 0.33 0.35"}, "peaks_in_eV_(and_Mb)": {"r²SCAN, whole hole": "535.4 (0.93)", "r²SCAN, half a hole": "537.7 (1.07)", "LAK, whole hole": "535.4 (0.91)"}, "edge_eV": {"r²SCAN, whole hole": 532.19, "r²SCAN, half a hole": 532.07, "LAK, whole hole": 532.08}, "mean_energy_eV": {"r²SCAN, whole hole": 538.58, "r²SCAN, half a hole": 538.92, "LAK, whole hole": 538.53}}, "run_times": ["r²SCAN ground state, with core levels and field gradients, in VASP (154 atoms): 477 s on 16 vCPUs (Intel Xeon).", "r²SCAN single point with a core hole, and its absorption at that density, in VASP, 8 runs (154 atoms): 1,140 to 2,371 s each on 16 vCPUs (AMD EPYC, Intel Xeon).", "r²SCAN single point with half a core hole, and its absorption at that density, in VASP, 8 runs (154 atoms): 1,548 to 2,374 s each on 16 vCPUs (AMD EPYC, Intel Xeon).", "LAK single point with a core hole, and its absorption at that density, in VASP, 8 runs (154 atoms): 1,271 to 2,069 s each on 16 vCPUs (AMD EPYC, Intel Xeon).", "LAK ground state, with core levels and field gradients, in VASP (154 atoms): 521 s on 16 vCPUs (Intel Xeon)."]}